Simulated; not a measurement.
{"formula": "Mg2Zr", "space_group": "Cmcm", "property": "relaxed structure and formation energy", "method": {"name": "r²SCAN", "program": "dft", "known_error": "On alloys and other crystals with few anions or none in our tests, it missed measured formation enthalpies by 0.05 eV per atom and volumes by 1.5% on average. Its competing phases and elements may have used any of our builds. Put on one zero, their energies agreed within 0.13 meV per atom in nine of ten, but about one magnetic run in fifty ended in another state."}, "notes": ["A learned potential took the relaxation's first steps, and DFT finished it. No distortion of lower symmetry was looked for, except any that an order of spins or orbitals brings, so the crystal may be unstable against one.", "The hull is built from a list of measured and predicted phases of these elements, in the same method. Most of those were relaxed by a learned potential and then loosely by DFT, which in a few left the potential's cell as it was.", "In our tests the cohesive energies of 22 transition metals missed by 0.4 eV per atom on average, and a compound carries its elements' errors in proportion.", "The states at the Fermi level are averaged over about 0.1 eV.", "A label such as Mg1 counts that element's sites, in the structure's order.", "The formation energy is relative to hcp Mg and ω-Zr (lower in r²SCAN than its usual form)."], "values": {"formation_energy_eV_per_atom": 0.056, "energy_above_hull_meV_per_atom": 71, "cohesive_energy_eV_per_atom": 2.98, "band_gap_eV": 0.0, "states_at_fermi_level_per_eV_per_atom": 0.66, "unenhanced_sommerfeld_coefficient_mJ_per_K2_per_mol_of_atoms": 1.56, "density_g_per_cm3": 3.43, "volume_Å3_per_atom": 22.54, "magnetic_order": "none", "dimensions_of_bonding": 3, "is_polar": false, "nearest_neighbours_Å": {"Zr–Zr": 3.08, "Mg–Mg": 3.09}, "neighbours": {"Mg1": "10 Mg at 3.09 to 3.27 Å and 2 Zr at 3.35 Å [anticuboctahedron]", "Mg2": "8 Mg (2 at 3.09, 4 at 3.12 and 2 at 3.27 Å) and 4 Zr (2 at 3.20 and 2 at 3.21 Å) [anticuboctahedron]", "Zr": "6 Zr (4 at 3.08 and 2 at 3.09 Å) and 6 Mg (2 at 3.20, 2 at 3.21 and 2 at 3.35 Å) [anticuboctahedron]"}, "lowest_mixture_of_other_formulas": [{"formula": "MgZr", "space_group": "P4/nmm", "share_of_atoms": 0.667, "formation_energy_eV_per_atom": -0.023, "structure_is_from": "OQMD"}, {"formula": "Mg", "share_of_atoms": 0.333}], "energy_above_that_mixture_meV_per_atom": 71}, "structure": {"cell": {"a": 3.086, "b": 17.322, "c": 5.06}, "sites": [["Mg", "4c", 0, 0.0546, 0.25], ["Mg", "4c", 0, 0.3881, 0.25], ["Zr", "4c", 0, 0.7263, 0.25]], "relaxed_in": "r²SCAN", "before_relaxation": {"source": "a calculated one from the Alexandria database", "space_group": "Cmcm", "cell": {"a": 3.101, "b": 17.213, "c": 5.086}, "sites": [["Mg", "4c", 0, 0.0556, 0.25], ["Mg", "4c", 0, 0.3891, 0.25], ["Zr", "4c", 0, 0.7268, 0.25]]}}, "notes_on_the_results": {"notes": ["Another structure of this formula, one from Alexandria in space group C2/m, lies 47 meV per atom below the crystal. That structure has a formation energy of 0.009 eV per atom and 22.3 Å³ per atom, and is listed with 6 atoms in its primitive cell. On its own mesh of k-points, that structure's gap is zero in r²SCAN.", "No lower state came from starting with parallel or opposed spins."]}, "run_times": {"relaxation_and_ground_state": ["The learned potential PET-MAD, first guess at the structure, which DFT may not use (6 atoms): 9 s on 4 vCPUs (AMD EPYC).", "r²SCAN single point, 8 runs: from 7 s (6 atoms, 288 k-points, light settings) to 36 s (12 atoms, 144 k-points, spin-polarised, light settings) on 4 vCPUs (Intel Xeon), summing to 2.6 min.", "r²SCAN single point, 3 runs (12 atoms, 144 k-points, spin-polarised, light settings): 6 to 13 s each on 16 vCPUs, summing to 32 s.", "r²SCAN relaxation, 2 runs (6 atoms): 9 s (336 k-points, 5 steps) and 9 s (864 k-points, 4 steps) on 16 vCPUs (Intel Xeon).", "r²SCAN single point with band energies (6 atoms, 360 k-points, bands at 291 k-points): 12 s on 16 vCPUs (Intel Xeon).", "Together these used 28 vCPU-minutes."]}}